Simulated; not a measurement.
{"material": "amorphous Al₇₂B₂₈ oxynitride with 36% N", "family": "silicate glasses and oxynitrides", "design": {"base": "Al", "second": "B", "second_percent": 28, "third": null, "third_percent": 0, "fourth": null, "fourth_percent": 0, "nitrogen": 36}, "nominal_atomic_percent": {"Al": 31.7, "B": 12.33, "N": 20.15, "O": 35.82}, "method": "One cell of this glass, which learned potentials quenched from the melt and DFT then relaxed. One cell's values scatter about the glass's. Springs kept the hot anions from pairing. So fast a quench leaves more disorder than a real glass has, and the composition may really crystallise or unmix. VASP then calculated the cells in r²SCAN+rVV10 at one k-point, without spin. A cell counts as relaxed if no force is over 0.15 eV/Å. A learned potential proposes how the ions follow a strain or a field, and directions in which it slides are pinned. That can leave one cell's modulus a fifth too high. The moduli are Voigt's averages, an upper bound. Neighbours are counted within 1.32 times the cation's usual distance to its three nearest anions, and their means are over the cations. The mean bond length averages each kind of bond's median. The formation energy is from the elements' crystals and molecules, whose runs had their own cutoff and k-meshes, with no correction. The electrons' responses are plain r²SCAN's. The spectrum is of independent electrons on a finer mesh, with the empty bands raised by HSE06's shift. Tauc's line is fitted where α is 30,000 to 200,000 per cm, and no gap is given where it ends well below the cells' lowest transitions. The index is at 633 nm, from ε∞ in a finite field, with that spectrum's dispersion.", "check_against_measurements": {"summary": "Against measurements on dense films and bulk glasses of oxides and oxynitrides, this method's mean error, and its root-mean-square error in a change, were: density 1% low and 5% (45 cases); Young's modulus 18% low and 21% (29 cases); index 1% high and 3% (34 cases); dielectric constant κ 3% low and 37% (76 cases); Tauc gap 13% low and 23% (31 cases, and 1 with no value). Over amorphous materials of all sorts, they were 1% high and 2% for 50 bond lengths, and 1% high and 13% for 53 coordination numbers. No formation energy or thermal conductivity was compared.", "properties": {"density": {"bar": "met", "least_change_taken_as_resolved": "12%"}, "Young's modulus": {"bar": "missed, with an error in a change of 21% (23% among films), against a bar of 11% and 64% for predicting no change", "least_change_taken_as_resolved": "26%"}, "refractive index": {"bar": "missed, with an error in a change of 4.1% among films, against a bar of 3.5% and 19% for predicting no change", "least_change_taken_as_resolved": "7%"}, "dielectric constant κ": {"bar": "missed, with an error in a change of 37% (45% among films), against a bar of 15% and 90% for predicting no change", "least_change_taken_as_resolved": "57%"}, "Tauc gap": {"bar": "missed, with an error in a change of 23%, against a bar of 9% and 39% for predicting no change", "least_change_taken_as_resolved": "26%"}, "mean bond length": {"bar": "missed, with an error in a change of 2.7% among films, against a bar of 2% and 22% for predicting no change", "least_change_taken_as_resolved": "4%"}, "mean coordination number": {"bar": "missed, with an error in a change of 13% (15% among films), against a bar of 10% and 69% for predicting no change", "least_change_taken_as_resolved": "17%"}}}, "caution": "Some of these results are doubtful; see the notes after them.", "atoms_in_the_cell": {"Al": 31, "B": 13, "N": 20, "O": 36}, "density_g_per_cm3": 2.915, "youngs_modulus_gpa": 170.891, "mean_coordination": 4.045, "mean_bond_length_angstrom": 1.75, "formation_energy_ev_per_atom": -2.34, "bulk_modulus_gpa": 135.149, "shear_modulus_gpa": 66.275, "failures": [], "structure_from_the_learned_potential": {"cubic_cell_side_angstrom": 10.153, "positions_angstrom": {"Al": [[0.766, 0.167, 7.049], [3.402, 0.732, 4.76], [9.419, 9.533, 4.322], [6.719, 2.029, 7.538], [6.399, 1.63, 4.951], [9.434, 2.251, 5.838], [4.755, 6.025, 3.339], [0.12, 5.039, 4.895], [2.6, 0.149, 9.755], [6.009, 5.057, 7.731], [8.366, 9.232, 1.794], [8.242, 0.647, 9.8], [7.521, 7.02, 9.994], [10.109, 8.365, 9.196], [0.073, 3.184, 8.719], [7.93, 6.635, 2.64], [4.277, 3.557, 5.643], [6.121, 4.066, 10.142], [7.665, 4.572, 4.934], [5.968, 7.159, 5.984], [2.509, 7.302, 1.037], [10.022, 5.569, 10.016], [7.501, 1.818, 2.553], [2.333, 4.042, 3.956], [4.997, 7.199, 9.114], [5.457, 0.104, 9.216], [6.189, 9.134, 4.036], [9.037, 3.219, 1.036], [8.644, 6.074, 7.355], [7.89, 9.102, 7.301], [1.46, 9.684, 2.376]], "B": [[1.16, 7.19, 3.674], [3.537, 4.462, 1.446], [2.235, 2.394, 1.657], [2.213, 6.588, 8.898], [5.899, 8.559, 1.214], [3.23, 0.026, 7.226], [6.725, 4.041, 2.664], [10.113, 7.886, 5.778], [1.802, 4.687, 7.237], [0.266, 2.151, 3.349], [3.799, 9.466, 2.183], [4.091, 2.44, 0.206], [3.769, 5.946, 7.239]], "N": [[6.229, 5.822, 9.431], [7.152, 7.851, 1.433], [9.559, 9.186, 6.357], [8.49, 7.617, 8.444], [5.164, 9.148, 2.318], [2.814, 9.202, 1.067], [5.581, 8.642, 9.972], [2.804, 1.806, 0.467], [2.41, 0.119, 6.183], [7.207, 3.468, 1.419], [2.607, 3.684, 2.168], [6.736, 3.243, 3.88], [7.063, 5.647, 6.326], [4.759, 6.943, 7.314], [2.376, 6.016, 7.601], [0.598, 8.15, 4.56], [1.066, 6.928, 9.761], [3.84, 0.011, 8.38], [4.373, 3.844, 0.482], [7.119, 0.394, 8.357]], "O": [[1.336, 1.563, 2.442], [6.612, 3.5, 8.464], [7.772, 1.759, 6.125], [10.059, 1.214, 4.515], [0.082, 1.813, 7.341], [3.207, 2.496, 4.738], [9.321, 4.867, 8.48], [7.489, 0.597, 1.254], [8.719, 5.54, 3.845], [3.015, 9.931, 3.304], [4.318, 4.625, 7.069], [8.759, 6.098, 0.957], [9.227, 2.305, 2.517], [1.491, 7.704, 2.443], [6.766, 8.708, 6.002], [1.124, 9.691, 8.717], [0.292, 3.982, 0.394], [1.373, 5.854, 3.893], [9.065, 2.177, 9.711], [4.017, 4.843, 4.411], [5.377, 7.36, 4.321], [5.452, 2.436, 6.304], [9.103, 3.971, 5.799], [3.351, 6.875, 9.641], [1.617, 3.8, 8.221], [5.123, 0.346, 4.808], [8.026, 8.37, 3.634], [9.878, 6.565, 6.163], [3.675, 5.929, 1.875], [5.188, 1.712, 9.923], [1.621, 4.42, 5.908], [9.871, 9.71, 2.575], [6.373, 5.415, 2.75], [9.215, 9.394, 0.144], [7.34, 0.559, 3.818], [0.626, 3.406, 3.921]]}}, "structure_relaxed_by_dft": {"cubic_cell_side_angstrom": 10.145, "positions_angstrom": {"Al": [[0.773, 0.167, 7.037], [3.396, 0.731, 4.752], [9.418, 9.512, 4.32], [6.725, 2.032, 7.526], [6.4, 1.625, 4.944], [9.437, 2.25, 5.826], [4.749, 6.022, 3.34], [0.107, 5.035, 4.886], [2.589, 0.159, 9.742], [5.987, 5.062, 7.731], [8.357, 9.223, 1.799], [8.231, 0.642, 9.795], [7.517, 7.007, 9.987], [10.098, 8.354, 9.182], [0.082, 3.176, 8.707], [7.92, 6.627, 2.64], [4.258, 3.55, 5.652], [6.112, 4.062, 10.131], [7.645, 4.57, 4.931], [5.962, 7.159, 5.981], [2.517, 7.3, 1.04], [10.014, 5.552, 10.023], [7.492, 1.813, 2.553], [2.324, 4.045, 3.965], [4.992, 7.208, 9.113], [5.455, 0.121, 9.22], [6.186, 9.127, 4.044], [9.03, 3.199, 1.025], [8.637, 6.051, 7.348], [7.88, 9.093, 7.298], [1.46, 9.68, 2.375]], "B": [[1.168, 7.182, 3.671], [3.524, 4.467, 1.444], [2.228, 2.399, 1.652], [2.206, 6.595, 8.886], [5.9, 8.559, 1.219], [3.242, 0.019, 7.219], [6.724, 4.032, 2.651], [10.122, 7.875, 5.783], [1.801, 4.703, 7.221], [0.264, 2.14, 3.344], [3.798, 9.455, 2.185], [4.079, 2.452, 0.2], [3.755, 5.964, 7.22]], "N": [[6.215, 5.823, 9.432], [7.148, 7.843, 1.431], [9.555, 9.173, 6.361], [8.478, 7.602, 8.432], [5.163, 9.133, 2.328], [2.819, 9.205, 1.061], [5.577, 8.648, 9.971], [2.785, 1.824, 0.449], [2.416, 0.11, 6.178], [7.209, 3.468, 1.407], [2.602, 3.686, 2.173], [6.75, 3.226, 3.861], [7.052, 5.648, 6.328], [4.756, 6.949, 7.315], [2.364, 6.039, 7.582], [0.621, 8.14, 4.567], [1.06, 6.92, 9.748], [3.848, 0.016, 8.376], [4.359, 3.857, 0.474], [7.112, 0.392, 8.349]], "O": [[1.338, 1.554, 2.44], [6.597, 3.503, 8.452], [7.778, 1.739, 6.119], [10.049, 1.196, 4.51], [0.099, 1.815, 7.329], [3.195, 2.492, 4.735], [9.308, 4.854, 8.484], [7.483, 0.595, 1.256], [8.708, 5.534, 3.845], [3.008, 9.91, 3.31], [4.303, 4.632, 7.059], [8.763, 6.103, 0.97], [9.219, 2.297, 2.512], [1.498, 7.7, 2.44], [6.76, 8.709, 5.996], [1.125, 9.682, 8.71], [0.301, 3.965, 0.397], [1.363, 5.838, 3.879], [9.06, 2.168, 9.688], [4.019, 4.832, 4.409], [5.361, 7.357, 4.325], [5.462, 2.445, 6.289], [9.085, 3.965, 5.793], [3.348, 6.878, 9.632], [1.614, 3.821, 8.211], [5.117, 0.351, 4.804], [8.028, 8.352, 3.63], [9.869, 6.544, 6.158], [3.667, 5.938, 1.88], [5.192, 1.718, 9.942], [1.627, 4.421, 5.89], [9.867, 9.686, 2.57], [6.364, 5.411, 2.756], [9.2, 9.376, 0.138], [7.339, 0.549, 3.815], [0.62, 3.394, 3.928]]}}, "notes_on_the_results": {"known_limit": "Over the 6 cells of amorphous Al₇₂B₂₈ oxynitride with 36% N, 6 of the 74 B atoms have only two neighbours. The learned potential's fast quench often leaves such atoms, so boron's coordination here, and the properties that depend on it, needn't be a real glass's."}, "run_times": ["melt and quench on the learned potential PET-MAD-S 1.6 (with VASP's single points, to correct its pressure), 6 runs (100 to 102 atoms): 5,581 to 6,605 s each on 4 vCPUs (AMD EPYC).", "r²SCAN+rVV10 relaxation in VASP, 6 runs (100 to 102 atoms): 200 to 619 s each on 16 vCPUs (AMD EPYC).", "r²SCAN response to a field in VASP, 4 runs (100 to 102 atoms): 495 to 832 s each on 16 vCPUs (AMD EPYC).", "r²SCAN+rVV10 force constants in VASP, 4 runs (100 to 102 atoms): 361 to 624 s each on 16 vCPUs (AMD EPYC).", "r²SCAN+rVV10 elastic constants in VASP, 6 runs (100 to 102 atoms): 476 to 807 s each on 16 vCPUs (AMD EPYC).", "HSE06 levels in VASP, 4 runs (100 to 102 atoms): 80 to 130 s each on 16 vCPUs (AMD EPYC).", "r²SCAN optical spectrum in VASP, 4 runs (100 to 102 atoms): 255 to 586 s each on 16 vCPUs (AMD EPYC)."]}